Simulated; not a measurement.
{"formula": "YSbO4", "space_group": "P-1", "property": "band gap under pressure", "method": {"name": "r²SCAN, from cells of slightly less and more volume with the shape and atoms relaxed, at 0 K", "program": "dft", "known_error": "In our tests of r²SCAN on nine mostly stiff crystals without moments, the gap's dE/d ln V was on average 1.0 eV from the measured one and its dE/dP 7 meV per GPa, though a soft crystal's error per GPa can be many times that."}, "notes": ["The slopes leave out spin–orbit coupling, which can change them.", "The remaining notes are on the crystal's structure and ground state.", "The gap in r²SCAN is typically 20 to 30% too narrow, by our tests."], "structure": {"cell": {"a": 5.35, "b": 7.482, "c": 7.589, "alpha": 81.04, "beta": 88.25, "gamma": 89.72}, "sites": [["Y", "2i", 0.2149, 0.3926, 0.3435], ["Y", "2i", 0.2655, 0.8885, 0.3651], ["Sb", "2i", 0.2379, 0.3047, 0.8364], ["Sb", "2i", 0.2749, 0.8072, 0.8364], ["O", "2i", 0.0078, 0.8807, 0.6703], ["O", "2i", 0.0382, 0.3261, 0.6152], ["O", "2i", 0.0876, 0.8082, 0.0641], ["O", "2i", 0.1304, 0.5605, 0.8316], ["O", "2i", 0.3862, 0.0596, 0.8284], ["O", "2i", 0.4028, 0.3044, 0.0668], ["O", "2i", 0.4722, 0.6225, 0.3153], ["O", "2i", 0.4901, 0.8241, 0.613]], "relaxed_in": "r²SCAN", "starting_structure": "a calculated one from the Materials Project"}, "values": {"gap_slope_with_pressure_meV_per_GPa": 37.4, "gap_slope_with_log_volume_eV": -5.84, "least_direct_gap_slope_with_log_volume_eV": -6.05, "hydrostatic_bulk_modulus_GPa": 156}, "ground_state": {"method": "r²SCAN", "program": "dft", "energy_above_hull_meV_per_atom": 0, "band_gap_eV": 3.32, "band_gap_with_spin_orbit_eV": 3.32, "magnetic_order": "none"}, "notes_on_the_results": {"notes": ["With 2% less and more volume (steps of 0.02 in ln V), and the shape and atoms relaxed, the pressure changes by +3.24 and −3.01 GPa, which is a bulk modulus of 156 GPa. Each 1% of volume changes a by 0.29%, b by 0.32% and c by 0.44%, and the angles too.", "The r²SCAN gap changes by +116 meV when squeezed and by −117 meV when stretched, so dE/d ln V is −5.84 eV and dE/dP is 37.4 meV per GPa.", "The least direct gap changes by +119 meV when squeezed and by −123 meV when stretched, so its dE/d ln V is −6.05 eV and its dE/dP is 38.7 meV per GPa."]}, "run_times": {"this_property": ["r²SCAN relaxation in a fixed cell, 11 runs (24 atoms, 128 k-points): from 26 s (3 steps) to 43 s (5 steps) on 16 vCPUs (AMD EPYC), summing to 5.8 min.", "r²SCAN single point with band energies, 3 runs (24 atoms, 36 k-points, bands at 37 k-points): 10 to 11 s each on 16 vCPUs (AMD EPYC), summing to 32 s.", "Together these used 1.7 vCPU-hours."]}}